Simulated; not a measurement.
{"formula": "PbSbF7", "space_group": "P-1", "property": "Seebeck coefficient against doping and temperature", "of": {"carriers": "holes"}, "method": {"name": "Boltzmann equation at a constant relaxation time, on r²SCAN's bands with spin–orbit coupling and without rVV10", "program": "The DFT code and BoltzTraP2 26.3.1", "known_error": "In our only tests with gaps over 1 eV in r²SCAN, on three oxides and TiCoSb, whose gaps reach 2.2 eV, it fell short of all 14 measured coefficients, typically by a third."}, "notes": ["BoltzTraP2 interpolated the bands from 245 k-points that symmetry leaves distinct, and misses further points near the edges by about 1 meV.", "Each mass is that of one parabolic band with as many holes and the same conductivity or Seebeck coefficient.", "The values without an axis are for grains of all orientations side by side. In so low a symmetry the axes are the conductivity's principal ones, which are found anew at each doping and temperature.", "While one sign of carrier conducts, the coefficient depends on how the relaxation time changes with energy, and not on its length. The second set of values has scattering in proportion to the density of states, which in doped crystals missed measurements by more, nearly always falling short, and sometimes had the wrong sign.", "Doping only moves the Fermi level in the static crystal's bands, which is crude at 10²¹ per cm³. Phonon drag and polarons are left out, and whether the crystal can be so doped or so heated isn't calculated.", "The remaining notes are on the crystal's structure and ground state.", "Without spin–orbit coupling, the gap in r²SCAN+rVV10 of a halide of Tl or Pb is typically about 10% too narrow."], "caution": "Some of these results are doubtful; see the notes after them.", "structure": {"cell": {"a": 4.682, "b": 7.351, "c": 7.562, "alpha": 106.57, "beta": 102.34, "gamma": 90.37}, "sites": [["Pb", "2i", 0.1668, 0.3529, 0.295], ["Sb", "2i", 0.352, 0.1832, 0.7824], ["F", "2i", 0.049, 0.0551, 0.8398], ["F", "2i", 0.1124, 0.1857, 0.5456], ["F", "2i", 0.2093, 0.4188, 0.8987], ["F", "2i", 0.2809, 0.5641, 0.5916], ["F", "2i", 0.3458, 0.6858, 0.2743], ["F", "2i", 0.4126, 0.8016, 0.976], ["F", "2i", 0.4838, 0.9458, 0.6688]], "relaxed_in": "r²SCAN+rVV10", "starting_structure": "a calculated one from the Materials Project"}, "values": {"net_doping_per_cm3": [1e+18, 1e+19, 1e+20, 1e+21], "seebeck_coefficient_microvolt_per_K": {"300 K": [675, 477, 282, 106], "600 K": [765, 566, 369, 180], "900 K": [821, 622, 425, 233]}, "seebeck_coefficient_with_scattering_by_density_of_states_microvolt_per_K": {"300 K": [604, 406, 213, 48], "600 K": [742, 544, 349, 188], "900 K": [876, 678, 482, 310]}, "seebeck_coefficient_by_axis_microvolt_per_K": {"best conducting": {"300 K": [672, 474, 279, 112], "600 K": [784, 586, 389, 206], "900 K": [855, 657, 459, 269]}, "second": {"300 K": [680, 482, 286, 93], "600 K": [733, 534, 336, 133], "900 K": [756, 557, 358, 156]}, "third": {"300 K": [668, 470, 278, 140], "600 K": [780, 582, 384, 194], "900 K": [804, 606, 407, 206]}}, "conductivity_over_relaxation_time_1e18_per_ohm_m_s": {"300 K": [0.0055, 0.054, 0.52, 3.9], "600 K": [0.0031, 0.031, 0.3, 2.6], "900 K": [0.0024, 0.024, 0.23, 2.1]}, "conductivity_over_relaxation_time_by_axis_1e18_per_ohm_m_s": {"best conducting": {"300 K": [0.0084, 0.083, 0.8, 5.9], "600 K": [0.0049, 0.049, 0.49, 4.3], "900 K": [0.0043, 0.043, 0.43, 4.1]}, "second": {"300 K": [0.0066, 0.066, 0.64, 4.7], "600 K": [0.0035, 0.035, 0.34, 2.6], "900 K": [0.0021, 0.021, 0.21, 1.7]}, "third": {"300 K": [0.0014, 0.014, 0.13, 0.9], "600 K": [0.00087, 0.0087, 0.086, 0.76], "900 K": [0.00067, 0.0067, 0.066, 0.61]}}, "fermi_level_below_the_valence_band_top_eV": {"300 K": [-0.14, -0.08, -0.02, 0.06], "600 K": [-0.36, -0.24, -0.12, 0.01], "900 K": [-0.59, -0.41, -0.23, -0.04]}, "conductivity_mass_in_electron_masses": {"300 K": [5.2, 5.2, 5.4, 7.3], "600 K": [9.1, 9.1, 9.3, 11], "900 K": [12, 12, 12, 13]}, "seebeck_mass_in_electron_masses": {"300 K": [4.1, 4.1, 4.1, 3.9], "600 K": [4.1, 4.1, 4.1, 4.0], "900 K": [4.2, 4.2, 4.2, 4.2]}, "highest_power_factor_over_relaxation_time_1e10_W_per_m_K2_s": {"300 K": 5.5, "600 K": 8.3, "900 K": 12}, "doping_at_that_power_factor_per_cm3": {"300 K": 4e+20, "600 K": 1e+21, "900 K": 1e+21}, "seebeck_coefficient_at_that_power_factor_microvolt_per_K": {"300 K": 175, "600 K": 183, "900 K": 233}, "gap_of_these_bands_eV": 4.55}, "ground_state": {"method": "r²SCAN+rVV10", "program": "dft", "energy_above_hull_meV_per_atom": 0, "magnetic_order": "none"}, "notes_on_the_results": {"notes": ["The holes are so heavy that they may hop rather than move in bands, which the calculation assumes.", "The bands have a gap of 4.55 eV, against a gap of 4.61 eV without spin–orbit coupling.", "Within 0.3 eV of their top, the valence bands have maxima at Γ (one valley), at the zone-boundary point k = (0.5, 0.5, −0.5) (one valley, 0.10 eV lower) and at the zone-boundary point k = (0.5, 0.5, −0.5) (one valley, 0.15 eV lower). Here k is in the reciprocal axes of the conventional cell. Valleys with a barrier of under 15 meV between them count as one.", "The highest power factor is sought among the dopings of 10¹⁷ to 10²¹ per cm³ that give the coefficient the carriers' own sign, and leave the Fermi level within 0.5 eV of the gap. At 900 K it is still rising at one of those limits."]}, "run_times": {"this_property": ["r²SCAN single point, 2 runs (18 atoms): 12 s (45 k-points) and 45 s (160 k-points) on 4 vCPUs (Intel Xeon).", "r²SCAN single point with band energies, 3 runs (18 atoms, 45 k-points): from 14 s (bands at 15 k-points) to 33 s (bands at 153 k-points) on 4 vCPUs (Intel Xeon), summing to 72 s.", "r²SCAN+SOC single point with band energies, 2 runs (18 atoms, 45 k-points): 40 s (bands at 82 k-points) and 67 s (bands at 199 k-points) on 16 vCPUs (AMD EPYC).", "BoltzTraP2, band interpolation and Boltzmann transport (18 atoms, 6 bands, 245 irreducible k-points): 3 s on 4 vCPUs (Intel Xeon).", "BoltzTraP2, band interpolation and search for valleys (18 atoms, 6 bands, 245 irreducible k-points): 2 s on 4 vCPUs (Intel Xeon).", "Together these used 37 vCPU-minutes."]}}